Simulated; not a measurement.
{"material": "amorphous SiO₂/largely crystalline HfO₂ with an oxide layer of 50% Ac and 50% P", "family": "dipole layers between amorphous silica and largely crystalline hafnia", "design": {"dopant": "P", "codopant": "Ac", "share": 50}, "added_cations_1e14_per_cm2": {"Ac": 3.63, "P": 3.63}, "method": "Learned potentials made this structure. NEP89 quenched the two films, and PET-MAD relaxed them, and then, with every mass set to 25 u, melted the middle of the stack at 5000 K, held it at 3200 K for 4.5 ps, cooled it to 1400 K in 9 ps and then to 100 K, and relaxed it. r²SCAN at 500 eV (PAW, Γ point, dipole correction) then relaxed it for up to 12 steps, towards 0.12 eV/Å. Atoms tagged 0 stayed where the potentials put them, and those tagged 2 moved as one body. The undoped stacks' and crystalline oxides' values were calculated beforehand in the DFT code, with the same PAW files. A threshold shift is the vacuum step of a blank, which is the same stack with a layer of HfO₂, less this stack's. In trials with P alone, no chain of bonds joined the silica to the hafnia in 3 of 16 cells. The shift of such a cell is that of two separate faces with the oxide between them, and not of a bonded gate stack.", "check_against_measurements": "This method missed its check: for six elements, differences between mean shifts were 0.32 V off, where 0.25 was allowed and predicting no change gives 0.44. That supports a large change's direction, and not its size. The other quantities are unchecked. No measured shift was compared for Ac. No measured shift was compared for P.", "limits": "There is no silicon channel, gate metal or fixed charge, and the layer was put at the interface by hand. The potentials have no explicit long-range electrostatics. PET-MAD's energies favour large dipoles more than r²SCAN's do, so it probably exaggerates differences between layers. The slab's free faces can set its gap. The melt's height is fixed by an assumed volume for each oxide, which the added thickness mostly repeats.", "note": "This is one small glass. Its step scatters from glass to glass by 0.6 to 1.2 V, depending on the layer, so only the mean of many is a prediction. A state's shares are as the DFT code divides it among the atoms, and another division would give other shares.", "zero_of_the_shifts": "The blank only adds HfO₂ to HfO₂, which should shift nothing, yet its vacuum step lies 0.26 ± 0.05 V from that of the stack with no layer, for an unknown cause. So the zero of these shifts is unsure by about that much, and those from the blank were mostly more negative than the measured ones.", "threshold_shift_of_all_cells_V": {"mean": -0.328, "standard_error": 0.091, "cells": 127, "mean_from_the_stack_with_no_layer": -0.067}, "r2SCAN": {"vacuum_step_hafnia_less_silica_eV": -3.06, "slab_gap_eV": 2.818, "highest_filled_state_shares": {"O": 0.95, "Si": 0.04, "Hf": 0.0, "P": 0.0, "Ac": 0.01}, "lowest_empty_state_shares": {"O": 0.4, "Si": 0.0, "Hf": 0.6, "P": 0.0, "Ac": 0.0}, "threshold_shift_V": 1.116, "largest_force_left_eV_per_angstrom": 0.119, "dopants": {"Ac": {"effective_coordination_number": 5.09, "oxygen_bond_angstrom": 2.494, "share_of_its_oxygens_on_Si": 0.48, "share_of_its_oxygens_on_Hf": 0.39}, "P": {"effective_coordination_number": 3.96, "oxygen_bond_angstrom": 1.535, "share_of_its_oxygens_on_Si": 0.31, "share_of_its_oxygens_on_Hf": 0.44}}, "Si_O_Si_bridges": 41, "oxygens_on_one_Si": 14, "O_O_bonds": 0}, "structure_from_the_learned_potentials": {"cell_angstrom": [10.5, 10.5, 30.0], "elements": "O O O O O Si Si O Si Si Si Si O O O O O O Si O O O Si O Si Si O Si Si O O O O O O Si O O O O Si O O O O Si Si Si O O O Si Si Si O O O O O O O Si O O O Si O O Si Si O O Hf Hf O Hf Hf O Hf O O O O O Hf O O O O Hf O O Hf Hf Hf Hf Hf O Hf O O Hf Hf O O O O O O O O Hf O O Hf O Hf O O O O O Hf O O Hf O O O O O Hf O O O O Hf O Hf O O O Hf O O O P O O O O P O O O O O Ac O Ac Ac O P P O O Ac O", "tags": "111000101010110100111100010011000101110011101011010100111101110001110000212121122211121111122121111122212111222222222221211111122122211121121222111111111111111111111111", "positions_angstrom": [[8.137, 9.724, 10.48], [0.275, 5.481, 11.038], [9.23, 9.518, 14.506], [3.056, 2.138, 5.217], [9.836, 2.84, 7.509], [6.588, 8.017, 8.466], [10.153, 8.284, 15.246], [6.633, 6.939, 7.262], [2.849, 8.171, 9.324], [5.746, 5.693, 6.774], [7.067, 3.317, 13.609], [9.728, 3.36, 5.955], [10.471, 9.508, 9.679], [6.557, 1.52, 18.082], [7.892, 8.933, 8.312], [1.915, 10.295, 11.406], [4.562, 0.267, 6.384], [6.863, 2.815, 7.449], [8.112, 8.065, 10.705], [3.476, 1.264, 12.696], [5.242, 7.644, 12.739], [6.723, 7.52, 10.029], [1.737, 2.535, 6.05], [1.404, 1.349, 7.126], [3.181, 6.99, 6.63], [0.258, 6.477, 9.818], [0.522, 5.616, 8.458], [4.098, 9.515, 7.25], [9.578, 9.016, 12.968], [1.34, 0.451, 14.034], [2.936, 9.624, 8.402], [5.341, 8.984, 8.14], [10.031, 4.957, 6.08], [10.026, 10.332, 12.108], [1.696, 6.51, 6.228], [0.494, 0.108, 10.726], [3.909, 8.056, 10.54], [2.911, 6.406, 12.397], [3.284, 7.019, 8.264], [5.412, 4.876, 8.135], [2.426, 0.017, 12.957], [0.466, 1.462, 9.745], [6.566, 4.453, 14.727], [1.871, 3.975, 6.819], [5.408, 3.115, 9.895], [6.883, 3.196, 5.855], [4.228, 6.902, 11.667], [5.291, 4.034, 11.266], [3.531, 8.483, 6.128], [4.993, 5.591, 11.008], [0.426, 2.668, 5.094], [6.359, 4.245, 16.319], [5.512, 3.273, 8.25], [0.095, 1.511, 8.082], [1.437, 7.614, 9.887], [8.455, 8.044, 12.3], [9.282, 7.234, 9.911], [0.825, 8.87, 16.124], [6.562, 4.777, 5.725], [4.66, 8.157, 15.365], [3.325, 9.286, 13.468], [8.98, 9.801, 9.065], [9.449, 0.382, 7.984], [4.343, 6.039, 6.049], [8.344, 2.953, 5.247], [4.801, 8.704, 13.875], [8.612, 2.949, 13.736], [6.541, 5.419, 17.429], [0.892, 5.282, 6.92], [4.426, 1.811, 6.008], [4.299, 2.592, 7.431], [5.72, 2.302, 5.159], [7.475, 1.882, 24.476], [0.468, 2.984, 20.736], [2.222, 0.738, 24.895], [0.66, 8.268, 20.784], [3.974, 1.889, 24.475], [5.682, 9.596, 21.187], [9.423, 0.184, 19.451], [2.219, 5.992, 24.903], [0.471, 3.142, 22.896], [9.222, 8.432, 24.844], [0.236, 6.8, 19.59], [7.588, 6.77, 19.483], [3.998, 3.025, 20.694], [5.726, 0.738, 24.898], [2.189, 4.312, 21.252], [7.446, 9.818, 19.31], [3.976, 6.999, 18.951], [7.581, 3.067, 20.895], [3.92, 4.518, 19.352], [0.469, 5.667, 23.088], [3.969, 7.142, 24.473], [2.248, 0.492, 19.357], [9.222, 9.8, 23.366], [2.08, 5.571, 19.571], [7.333, 8.296, 20.725], [5.919, 4.398, 20.98], [5.61, 5.784, 19.348], [0.58, 4.24, 19.251], [9.219, 5.99, 24.906], [0.471, 1.885, 24.476], [5.723, 9.803, 23.37], [5.813, 1.836, 20.853], [5.721, 5.994, 24.902], [0.173, 7.924, 13.63], [9.258, 9.203, 21.089], [0.482, 1.505, 19.308], [7.474, 0.417, 23.078], [5.721, 3.18, 24.85], [9.223, 3.177, 24.858], [2.221, 9.806, 23.366], [2.218, 8.433, 24.839], [0.471, 8.393, 22.886], [7.472, 7.139, 24.475], [0.471, 0.42, 23.08], [9.221, 4.549, 23.383], [7.481, 3.14, 22.897], [5.718, 8.434, 24.845], [2.34, 1.859, 20.895], [3.972, 8.394, 22.886], [5.611, 7.096, 20.937], [3.663, 2.066, 16.623], [2.278, 9.614, 21.151], [1.712, 3.118, 12.976], [5.619, 0.392, 19.511], [5.914, 9.961, 13.837], [7.476, 8.389, 22.888], [3.971, 5.666, 23.09], [2.504, 0.499, 17.304], [3.975, 0.42, 23.082], [5.722, 4.554, 23.38], [2.224, 3.18, 24.85], [4.018, 1.734, 18.979], [9.215, 4.189, 21.281], [8.966, 1.556, 20.807], [0.47, 7.141, 24.472], [7.509, 0.674, 15.43], [3.954, 8.241, 20.719], [9.22, 0.733, 24.896], [2.33, 7.041, 20.994], [7.474, 5.666, 23.089], [2.219, 4.553, 23.379], [3.974, 3.142, 22.893], [7.735, 3.202, 16.528], [2.295, 3.514, 17.023], [6.169, 0.686, 14.779], [9.356, 7.12, 15.961], [2.418, 5.414, 15.256], [4.985, 0.693, 15.772], [0.218, 4.402, 16.04], [3.149, 2.694, 13.194], [4.007, 9.634, 19.166], [3.456, 2.731, 14.683], [6.098, 1.966, 13.867], [5.109, 3.402, 16.777], [4.08, 3.566, 12.308], [9.977, 1.522, 14.977], [1.665, 5.914, 17.512], [0.996, 5.505, 13.16], [9.313, 5.757, 17.916], [8.989, 1.337, 17.665], [7.808, 2.302, 17.784], [1.67, 4.781, 16.405], [6.647, 3.828, 12.132], [8.028, 3.367, 18.891], [2.972, 8.435, 16.852], [0.603, 9.525, 19.176]]}, "structure_after_r2SCAN": {"cell_angstrom": [10.5, 10.5, 30.0], "elements": "O O O O O Si Si O Si Si Si Si O O O O O O Si O O O Si O Si Si O Si Si O O O O O O Si O O O O Si O O O O Si Si Si O O O Si Si Si O O O O O O O Si O O O Si O O Si Si O O Hf Hf O Hf Hf O Hf O O O O O Hf O O O O Hf O O Hf Hf Hf Hf Hf O Hf O O Hf Hf O O O O O O O O Hf O O Hf O Hf O O O O O Hf O O Hf O O O O O Hf O O O O Hf O Hf O O O Hf O O O P O O O O P O O O O O Ac O Ac Ac O P P O O Ac O", "tags": "111000101010110100111100010011000101110011101011010100111101110001110000212121122211121111122121111122212111222222222221211111122122211121121222111111111111111111111111", "positions_angstrom": [[8.228, 9.698, 10.487], [0.416, 5.454, 11.071], [9.68, 9.446, 14.461], [3.056, 2.138, 5.217], [9.836, 2.84, 7.509], [6.588, 8.017, 8.466], [10.798, 8.281, 14.935], [6.633, 6.939, 7.262], [2.872, 8.182, 9.32], [5.746, 5.693, 6.774], [7.529, 3.499, 13.256], [9.728, 3.36, 5.955], [10.533, 9.496, 9.619], [7.465, 1.678, 17.807], [7.892, 8.933, 8.312], [2.1, 10.214, 11.19], [4.562, 0.267, 6.384], [6.863, 2.815, 7.449], [8.196, 8.042, 10.726], [3.693, 1.364, 12.277], [5.659, 7.72, 12.423], [6.808, 7.509, 10.017], [1.737, 2.535, 6.05], [1.404, 1.349, 7.126], [3.181, 6.99, 6.63], [0.329, 6.444, 9.85], [0.522, 5.616, 8.458], [4.098, 9.515, 7.25], [9.842, 9.059, 12.856], [1.788, 0.346, 13.796], [2.936, 9.624, 8.402], [5.341, 8.984, 8.14], [10.031, 4.957, 6.08], [10.203, 10.446, 12.039], [1.696, 6.51, 6.228], [0.632, 0.095, 10.625], [4.006, 8.125, 10.465], [3.204, 6.58, 12.459], [3.284, 7.019, 8.264], [5.412, 4.876, 8.135], [2.814, -0.0, 12.645], [0.531, 1.469, 9.711], [7.194, 4.606, 14.454], [1.871, 3.975, 6.819], [5.44, 3.104, 9.879], [6.883, 3.196, 5.855], [4.436, 6.989, 11.564], [5.438, 4.133, 11.158], [3.531, 8.483, 6.128], [5.052, 5.647, 10.833], [0.426, 2.668, 5.094], [7.114, 4.335, 16.033], [5.512, 3.273, 8.25], [0.095, 1.511, 8.082], [1.488, 7.605, 9.915], [8.659, 8.087, 12.305], [9.352, 7.2, 9.936], [1.452, 8.791, 15.881], [6.562, 4.777, 5.725], [5.376, 8.32, 15.028], [3.901, 9.451, 13.183], [9.015, 9.774, 9.048], [9.449, 0.382, 7.984], [4.343, 6.039, 6.049], [8.344, 2.953, 5.247], [5.382, 8.851, 13.532], [9.081, 3.172, 13.246], [7.325, 5.489, 17.16], [0.892, 5.282, 6.92], [4.426, 1.811, 6.008], [4.299, 2.592, 7.431], [5.72, 2.302, 5.159], [8.431, 2.022, 24.175], [1.42, 3.139, 20.442], [3.178, 0.878, 24.594], [1.578, 8.392, 20.477], [4.93, 2.028, 24.174], [6.632, 9.743, 20.901], [10.337, 0.309, 19.094], [3.175, 6.132, 24.602], [1.427, 3.282, 22.596], [10.178, 8.571, 24.544], [1.164, 6.912, 19.321], [8.481, 6.909, 19.174], [4.944, 3.145, 20.385], [6.682, 0.878, 24.598], [3.128, 4.467, 20.963], [8.368, 9.92, 18.984], [4.871, 7.12, 18.679], [8.513, 3.191, 20.58], [4.86, 4.636, 19.07], [1.425, 5.807, 22.787], [4.925, 7.282, 24.172], [3.165, 0.608, 19.126], [10.178, 9.939, 23.065], [3.012, 5.72, 19.263], [8.266, 8.43, 20.407], [6.851, 4.53, 20.714], [6.508, 5.925, 19.057], [1.518, 4.37, 18.974], [10.175, 6.13, 24.605], [1.427, 2.025, 24.175], [6.679, 9.943, 23.069], [6.75, 1.968, 20.546], [6.677, 6.134, 24.601], [0.64, 8.086, 13.253], [10.188, 9.346, 20.795], [1.387, 1.624, 19.079], [8.43, 0.556, 22.777], [6.677, 3.32, 24.549], [10.178, 3.316, 24.557], [3.177, 9.945, 23.066], [3.174, 8.573, 24.538], [1.427, 8.533, 22.585], [8.428, 7.279, 24.174], [1.427, 0.56, 22.779], [10.177, 4.689, 23.082], [8.437, 3.279, 22.596], [6.674, 8.574, 24.544], [3.273, 2.012, 20.636], [4.928, 8.534, 22.586], [6.538, 7.241, 20.658], [4.43, 2.106, 16.376], [3.209, 9.753, 20.882], [1.966, 3.092, 13.013], [6.549, 0.508, 19.202], [6.49, 10.121, 13.418], [8.432, 8.528, 22.588], [4.927, 5.806, 22.789], [3.327, 0.553, 17.106], [4.931, 0.56, 22.782], [6.678, 4.694, 23.079], [3.179, 3.319, 24.549], [4.922, 1.834, 18.722], [10.156, 4.304, 20.997], [9.79, 1.637, 20.463], [1.426, 7.281, 24.171], [8.149, 0.853, 14.958], [4.885, 8.369, 20.415], [10.176, 0.873, 24.595], [3.26, 7.188, 20.706], [8.43, 5.806, 22.788], [3.175, 4.692, 23.078], [4.929, 3.282, 22.592], [8.559, 3.347, 16.205], [3.186, 3.607, 16.912], [6.772, 0.817, 14.392], [10.191, 6.894, 15.446], [3.195, 5.285, 14.944], [5.7, 0.73, 15.492], [1.049, 4.38, 15.914], [3.426, 2.68, 13.044], [4.943, 9.757, 18.895], [3.867, 2.505, 14.492], [6.578, 2.129, 13.553], [5.916, 3.414, 16.458], [4.309, 3.696, 12.297], [10.479, 1.669, 14.442], [2.551, 6.006, 17.208], [1.272, 5.56, 13.174], [10.218, 5.819, 17.598], [9.879, 1.485, 17.316], [8.705, 2.456, 17.459], [2.522, 4.782, 16.179], [6.884, 4.048, 11.882], [8.966, 3.515, 18.57], [3.691, 8.547, 16.52], [1.532, 9.645, 18.887]]}, "run_times": ["melt and quench of 2 cells with the learned potential PET-MAD, 64 runs (168 atoms): 2,144 to 7,727 s each on 4 vCPUs (AMD EPYC, Intel Xeon).", "r²SCAN relaxation, 127 runs (168 atoms): 392 to 2,006 s each on 16 vCPUs (AMD EPYC, Intel Xeon).", "HSE06 single point, 4 runs (168 atoms): 931 to 1,715 s each on 16 vCPUs (AMD EPYC, Intel Xeon)."]}